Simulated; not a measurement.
{"material": "amorphous Si₆₄Mg₃₆ oxide", "nominal_atomic_percent": {"Mg": 13.64, "O": 62.12, "Si": 24.24}, "how_its_cells_were_made": "The learned potential PET-MAD-S 1.6 cooled 6 melts of about 99 atoms (starting temperature 3400 to 4200 K) at 75 to 92 K/ps, with its pressure corrected to DFT's, to 45% of their starting temperature, and then to 300 K in a few ps. VASP, in r²SCAN+rVV10 without spin, then relaxed each glass's atoms and volume at 0 K. Springs kept the hot anions from pairing. So fast a quench leaves more disorder than a real glass has, and the composition may really crystallise or unmix.", "cell": "Number 3 of 6. One cell's values scatter about the glass's.", "atoms_in_the_cell": {"Mg": 14, "O": 62, "Si": 24}, "structure": {"method": "A learned potential's quench, last relaxed in r²SCAN+rVV10 by our DFT code.", "cubic_cell_side_angstrom": 10.718, "positions_angstrom": {"Mg": [[3.22, 5.46, 4.68], [6.07, 6.91, 1.86], [7.81, 10.3, 2.09], [9.96, 9.68, 7.37], [7.84, 5.78, 3.97], [7.79, 7.9, 10.02], [3.5, 4.63, 1.7], [8.89, 2.89, 0.73], [2.84, 10.08, 1.65], [10.29, 2.3, 8.47], [10.22, 8.78, 1.74], [1.3, 0.13, 9.52], [3.22, 1.83, 3.01], [9.19, 7.93, 5.21]], "O": [[5.44, 7.42, 7.03], [1.06, 4.07, 4.75], [2.18, 6.2, 0.72], [0.58, 4.36, 0.07], [6.13, 8.93, 2.27], [8.94, 5.81, 8.02], [10.56, 1.92, 3.94], [10.45, 6.65, 1.12], [1.45, 6.55, 4.59], [3.97, 6.92, 9.07], [5.8, 3.04, 7.27], [8.47, 6.0, 10.49], [10.33, 7.77, 6.83], [10.35, 8.21, 3.64], [8.53, 9.35, 0.5], [9.08, 8.75, 8.89], [6.65, 5.02, 9.08], [4.76, 1.25, 8.81], [2.24, 1.8, 4.91], [9.59, 5.8, 4.81], [4.83, 1.6, 5.32], [4.29, 3.84, 9.28], [4.89, 9.45, 9.44], [2.85, 8.08, 7.11], [6.51, 3.44, 4.73], [3.65, 6.38, 2.79], [1.92, 8.33, 2.55], [6.84, 10.55, 4.02], [7.31, 7.38, 5.12], [6.07, 7.48, 10.64], [8.96, 3.52, 9.47], [1.15, 10.05, 7.67], [9.77, 10.6, 2.46], [3.63, 5.62, 6.54], [0.33, 9.53, 0.01], [2.51, 3.01, 1.33], [1.65, 0.62, 2.48], [9.03, 9.95, 5.64], [5.01, 8.66, 4.66], [10.67, 2.15, 1.29], [5.01, 5.23, 0.66], [3.7, 8.25, 0.74], [5.39, 0.68, 0.54], [9.78, 0.45, 9.16], [4.2, 10.66, 3.03], [6.41, 3.11, 10.69], [5.49, 2.6, 2.37], [1.64, 9.2, 5.11], [3.94, 3.9, 3.68], [2.98, 0.08, 10.54], [7.44, 1.38, 6.06], [3.35, 10.59, 6.46], [8.9, 4.43, 1.89], [6.62, 9.61, 6.45], [6.17, 5.27, 3.1], [0.11, 2.29, 6.6], [7.71, 1.46, 1.43], [3.21, 2.48, 7.21], [0.49, 6.55, 9.24], [8.1, 6.92, 2.24], [0.53, 5.39, 6.88], [1.19, 2.12, 9.7]], "Si": [[6.24, 1.94, 1.08], [1.19, 2.86, 0.41], [8.96, 5.91, 1.36], [2.88, 7.26, 1.74], [3.37, 1.4, 6.01], [5.56, 4.41, 10.13], [5.43, 9.71, 3.47], [3.94, 6.91, 7.41], [10.43, 6.48, 7.78], [0.71, 2.49, 5.17], [4.49, 2.7, 8.17], [0.73, 5.95, 0.0], [1.14, 8.1, 4.06], [0.11, 1.05, 2.58], [4.48, 0.2, 9.99], [6.11, 8.2, 5.81], [0.34, 5.44, 5.27], [6.18, 2.35, 5.87], [7.56, 10.56, 5.53], [9.59, 9.8, 10.03], [4.67, 7.98, 10.08], [8.27, 4.95, 9.21], [2.21, 9.45, 6.63], [5.56, 3.85, 3.46]]}}, "density": {"method": "The volume that VASP's r²SCAN+rVV10 gave after the learned potential's quench.", "known_error": "It was 4% from the measured density (root mean square) in 45 oxide glasses and dense films.", "g_per_cm3": 2.71}, "thermal_conductivity": {"method": "Calculated by the harmonic theory of Allen and Feldman, in r²SCAN+rVV10 without spin, by our plane-wave PAW DFT code. That relaxed the cell's atoms again at its volume, to 0.003 eV/Å, and found its force constants by perturbation theory, at 500 eV and Γ. They were interpolated to 4×4×4 wavevectors, with the long-ranged forces of the Born charges. A mode's diffusivity sums its couplings to the others by the heat flux, and we gave that sum's delta function a Gaussian's standard deviation of 1.4 meV, which is four spacings of the lower half of the modes. The modes have Bose–Einstein statistics, and the structure is frozen at every temperature. Anharmonicity, the long free paths of sound waves, any electrons' heat and a film's interfaces are left out.", "known_error": "It usually reads low, and it failed its check on films. For about 55 bulk oxide glasses at room temperature, it gave a median 0.8 of the measured value, and 0.65 to 1.1 for eight in ten. About a quarter of those were measured as diffusivities, which we multiplied by our own heat capacities. For 19 oxide and nitride films the median was 0.8 too, but that range was 0.5 to 1.6, and it predicted the changes between one laboratory's films no better than assuming none. In–Zn and In–Ga–Zn oxides read 0.45 to 0.75, and no oxide of Hf or Zr could be checked. Other temperatures are nearly unchecked, and the cold values can be much lower still, as Si₃N₄'s was at 100 K.", "at_300_k_w_per_m_k": 0.985, "along_x_y_and_z_at_300_k_w_per_m_k": [0.922, 0.966, 1.07], "by_temperature_w_per_m_k": {"100 K": 0.459, "150 K": 0.668, "200 K": 0.812, "250 K": 0.913, "300 K": 0.985, "400 K": 1.08, "500 K": 1.14, "600 K": 1.18}}, "dielectric_response": {"method": "Perturbation theory in r²SCAN+rVV10 by our DFT code, on a shifted 2×2×2 mesh, with the ions' part from the harmonic modes at Γ. One soft mode can dominate that part in a cell.", "known_error": "These weren't themselves checked against measurements. In 356 oxide cells both constants were a median 2% above those of a method in VASP, whose static constant erred by about 25% against measured oxides. That one was 1.6 to 1.8 times too high for five of nine films with much La or Zr, and only 0.4 to 0.6 of the four highest measured constants, those of Nb₂O₅, SrTa₂O₆, LaLuO₃ and a bismuth borate.", "electronic_dielectric_constant": 2.48, "static_dielectric_constant": 5.82, "mean_born_charges_e": {"Mg": 2.05, "O": -1.67, "Si": 3.11}}, "run_times": ["r²SCAN+rVV10 relaxation, perturbation theory with a field and Allen–Feldman sums in our DFT code (100 atoms): 426 s on 16 vCPUs (AMD EPYC)."]}